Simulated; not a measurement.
{"material": "amorphous SiO₂/largely crystalline HfO₂ with an oxide layer of 75% Y and 25% Nb", "family": "dipole layers between amorphous silica and largely crystalline hafnia", "design": {"dopant": "Nb", "codopant": "Y", "share": 75}, "added_cations_1e14_per_cm2": {"Nb": 1.81, "Y": 5.44}, "method": "Learned potentials made this structure. NEP89 quenched the two films, and PET-MAD relaxed them, and then, with every mass set to 25 u, melted the middle of the stack at 5000 K, held it at 3200 K for 4.5 ps, cooled it to 1400 K in 9 ps and then to 100 K, and relaxed it. r²SCAN at 500 eV (PAW, Γ point, dipole correction) then relaxed it for up to 12 steps, towards 0.12 eV/Å. Atoms tagged 0 stayed where the potentials put them, and those tagged 2 moved as one body. The undoped stacks' and crystalline oxides' values were calculated beforehand in the DFT code, with the same PAW files. A threshold shift is the vacuum step of a blank, which is the same stack with a layer of HfO₂, less this stack's.", "check_against_measurements": "This method missed its check: for six elements, differences between mean shifts were 0.32 V off, where 0.25 was allowed and predicting no change gives 0.44. That supports a large change's direction, and not its size. The other quantities are unchecked. No measured shift was compared for Nb. Measured with Y alone, in other stacks: −0.14 V for 0.1 nm of its oxide, and −0.22 V for 0.7 nm (Zheng et al., IEEE Transactions on Electron Devices, 2022).", "limits": "There is no silicon channel, gate metal or fixed charge, and the layer was put at the interface by hand. The potentials have no explicit long-range electrostatics. PET-MAD's energies favour large dipoles more than r²SCAN's do, so it probably exaggerates differences between layers. The slab's free faces can set its gap. The melt's height is fixed by an assumed volume for each oxide, which the added thickness mostly repeats.", "note": "This is one small glass. Its step scatters from glass to glass by 0.6 to 1.2 V, depending on the layer, so only the mean of many is a prediction. A state's shares are as the DFT code divides it among the atoms, and another division would give other shares.", "zero_of_the_shifts": "The blank only adds HfO₂ to HfO₂, which should shift nothing, yet its vacuum step lies 0.26 ± 0.05 V from that of the stack with no layer, for an unknown cause. So the zero of these shifts is unsure by about that much, and those from the blank were mostly more negative than the measured ones.", "threshold_shift_of_all_cells_V": {"mean": -0.374, "standard_error": 0.071, "cells": 128, "mean_from_the_stack_with_no_layer": -0.109}, "r2SCAN": {"vacuum_step_hafnia_less_silica_eV": -0.824, "slab_gap_eV": 4.109, "highest_filled_state_shares": {"O": 0.95, "Si": 0.0, "Hf": 0.05, "Y": 0.0, "Nb": 0.0}, "lowest_empty_state_shares": {"O": 0.34, "Si": 0.0, "Hf": 0.04, "Y": 0.05, "Nb": 0.57}, "threshold_shift_V": 0.09, "largest_force_left_eV_per_angstrom": 0.08, "dopants": {"Nb": {"effective_coordination_number": 4.81, "oxygen_bond_angstrom": 1.922, "share_of_its_oxygens_on_Si": 0.0, "share_of_its_oxygens_on_Hf": 0.7}, "Y": {"effective_coordination_number": 5.7, "oxygen_bond_angstrom": 2.275, "share_of_its_oxygens_on_Si": 0.36, "share_of_its_oxygens_on_Hf": 0.64}}, "Si_O_Si_bridges": 42, "oxygens_on_one_Si": 12, "O_O_bonds": 0}, "structure_from_the_learned_potentials": {"cell_angstrom": [10.5, 10.5, 29.0], "elements": "O O Si O O O O O O O Si O O O Si Si O O Si Si O O Si Si O O Si O Si Si O Si Si Si Si Si O Si Si O Si O Si O O O O O Si O O O O O O Si O O O O O O O Si O O Si O O O O O O Hf Hf Hf O O O Hf O O O O O Hf O O O Hf Hf Hf O O O Hf O O O O O Hf O O O O O O O Hf O O O O Hf O Hf O O Hf Hf O O O Hf O O O O O Hf O Hf Hf Hf Hf O Hf O O O Hf O Hf O O O O Y O Nb O Y O O O Y O Y O O O Nb Y Y O", "tags": "1010001011010010111101101000001110001111111110101111000010000010000101112211222121112211111212222121121221212212111112122111222222211112111222211111111111111111111111", "positions_angstrom": [[8.47, 8.785, 10.006], [10.096, 2.97, 6.054], [1.273, 9.714, 11.248], [10.276, 7.886, 8.177], [8.275, 9.634, 7.533], [0.673, 5.413, 7.295], [8.354, 4.854, 10.36], [6.567, 9.819, 5.388], [1.112, 6.288, 9.759], [1.604, 0.338, 12.296], [7.968, 6.648, 6.402], [6.491, 6.486, 10.651], [10.433, 0.871, 7.598], [6.603, 4.826, 8.394], [5.63, 6.822, 11.991], [10.237, 1.318, 6.043], [6.594, 2.895, 15.371], [9.038, 3.422, 15.585], [7.951, 1.613, 11.921], [1.473, 4.998, 10.692], [8.426, 7.992, 5.547], [3.813, 2.276, 11.151], [1.25, 2.445, 16.376], [3.906, 7.888, 7.952], [10.445, 8.81, 11.69], [9.047, 0.356, 5.419], [1.273, 0.52, 8.429], [5.052, 3.951, 6.573], [8.095, 9.594, 5.92], [8.754, 8.41, 8.485], [9.485, 6.138, 14.058], [3.862, 8.009, 11.035], [3.165, 2.682, 9.707], [2.573, 0.771, 5.889], [4.541, 2.48, 7.024], [5.128, 10.182, 6.054], [2.397, 8.521, 11.502], [8.084, 2.331, 14.946], [8.813, 9.089, 11.552], [2.827, 2.67, 16.886], [6.796, 5.045, 9.994], [5.951, 7.443, 15.686], [5.258, 2.86, 11.742], [2.685, 4.217, 9.928], [1.693, 5.374, 12.26], [2.347, 10.496, 7.325], [8.297, 2.342, 13.318], [4.578, 6.407, 7.804], [9.363, 3.645, 10.054], [0.257, 3.92, 10.792], [5.86, 3.944, 10.701], [8.702, 2.296, 10.645], [7.896, 7.128, 7.972], [5.435, 1.147, 6.736], [3.135, 2.264, 6.228], [9.962, 4.317, 7.016], [8.492, 0.107, 11.923], [4.354, 2.448, 8.63], [2.32, 7.533, 7.714], [6.473, 6.124, 6.045], [8.878, 5.3, 6.292], [1.109, 0.936, 5.208], [4.043, 8.412, 9.478], [0.96, 6.769, 8.189], [9.624, 3.639, 8.462], [4.681, 8.892, 6.939], [5.628, 5.337, 7.196], [1.885, 1.831, 9.19], [3.78, 10.468, 5.13], [8.149, 8.131, 12.623], [6.336, 1.64, 11.774], [1.051, 9.991, 9.66], [5.706, 5.648, 21.86], [6.961, 2.146, 23.441], [5.975, 5.499, 19.733], [6.142, 2.147, 19.824], [8.429, 5.65, 22.046], [5.706, 2.147, 21.859], [5.669, 0.397, 23.816], [9.932, 5.102, 15.812], [5.667, 7.403, 23.816], [1.704, 4.286, 19.496], [9.58, 7.464, 20.112], [7.954, 5.888, 16.087], [0.414, 3.899, 23.808], [9.545, 7.398, 22.334], [3.811, 5.071, 15.079], [2.159, 9.517, 18.915], [5.221, 5.022, 17.871], [7.811, 7.242, 14.368], [9.846, 10.031, 15.96], [6.963, 9.145, 23.441], [8.489, 0.884, 15.521], [3.181, 2.149, 22.055], [5.709, 9.143, 21.858], [9.543, 3.898, 22.333], [0.415, 0.398, 23.808], [7.099, 3.877, 19.722], [8.431, 9.147, 22.047], [2.41, 1.907, 19.371], [1.519, 7.26, 19.762], [4.293, 7.401, 22.346], [10.009, 5.813, 17.766], [8.11, 7.396, 23.864], [2.855, 3.898, 23.868], [4.427, 7.092, 20.183], [5.667, 3.901, 23.816], [4.495, 3.91, 20.192], [8.108, 3.898, 23.86], [1.706, 9.147, 23.441], [9.78, 3.911, 20.236], [0.413, 7.398, 23.808], [0.996, 0.913, 15.835], [5.203, 8.451, 11.898], [3.175, 7.612, 18.752], [7.234, 0.488, 19.809], [0.488, 2.356, 19.668], [0.457, 5.642, 21.852], [1.08, 3.67, 15.3], [1.707, 5.646, 23.44], [6.962, 5.648, 23.441], [1.086, 6.347, 15.422], [4.666, 0.424, 20.254], [4.676, 9.157, 18.532], [9.544, 0.399, 22.335], [3.178, 9.151, 22.055], [2.854, 0.399, 23.87], [3.179, 5.65, 22.054], [0.454, 2.146, 21.853], [8.11, 0.397, 23.863], [4.295, 0.399, 22.347], [10.19, 0.48, 20.121], [6.251, 9.286, 19.756], [0.336, 9.094, 19.678], [3.519, 0.505, 18.546], [4.295, 3.901, 22.344], [6.229, 6.255, 13.372], [3.376, 3.913, 18.473], [4.99, 2.066, 18.14], [0.456, 9.144, 21.853], [8.427, 2.148, 22.047], [1.708, 2.148, 23.44], [2.853, 7.398, 23.869], [0.241, 5.65, 19.655], [3.19, 1.74, 14.282], [4.074, 6.433, 11.48], [3.619, 7.991, 16.743], [2.764, 5.84, 17.671], [0.795, 7.272, 13.339], [6.949, 7.272, 19.421], [2.897, 6.597, 15.679], [6.93, 9.259, 17.687], [2.328, 10.276, 14.341], [3.756, 10.482, 16.57], [10.004, 9.158, 17.82], [0.277, 2.566, 17.677], [2.76, 3.693, 13.555], [8.573, 8.495, 15.677], [8.438, 7.511, 17.75], [2.837, 7.819, 14.23], [5.826, 10.288, 15.21], [0.436, 9.168, 14.545], [5.434, 9.079, 16.505], [4.768, 1.713, 15.702], [5.967, 5.038, 15.754], [4.888, 3.545, 13.13]]}, "structure_after_r2SCAN": {"cell_angstrom": [10.5, 10.5, 29.0], "elements": "O O Si O O O O O O O Si O O O Si Si O O Si Si O O Si Si O O Si O Si Si O Si Si Si Si Si O Si Si O Si O Si O O O O O Si O O O O O O Si O O O O O O O Si O O Si O O O O O O Hf Hf Hf O O O Hf O O O O O Hf O O O Hf Hf Hf O O O Hf O O O O O Hf O O O O O O O Hf O O O O Hf O Hf O O Hf Hf O O O Hf O O O O O Hf O Hf Hf Hf Hf O Hf O O O Hf O Hf O O O O Y O Nb O Y O O O Y O Y O O O Nb Y Y O", "tags": "1010001011010010111101101000001110001111111110101111000010000010000101112211222121112211111212222121121221212212111112122111222222211112111222211111111111111111111111", "positions_angstrom": [[8.435, 8.848, 9.971], [10.096, 2.97, 6.054], [1.264, 9.645, 11.173], [10.276, 7.886, 8.177], [8.275, 9.634, 7.533], [0.673, 5.413, 7.295], [8.372, 4.837, 10.371], [6.567, 9.819, 5.388], [1.061, 6.279, 9.753], [1.676, 0.262, 12.183], [7.968, 6.648, 6.402], [6.528, 6.53, 10.566], [10.433, 0.871, 7.598], [6.603, 4.826, 8.394], [5.652, 6.804, 11.91], [10.237, 1.318, 6.043], [6.721, 2.876, 15.368], [9.183, 3.375, 15.372], [7.932, 1.588, 11.817], [1.461, 4.967, 10.626], [8.426, 7.992, 5.547], [3.793, 2.419, 11.168], [1.328, 2.445, 16.14], [3.906, 7.888, 7.952], [10.419, 8.781, 11.627], [9.047, 0.356, 5.419], [1.273, 0.52, 8.429], [5.052, 3.951, 6.573], [8.095, 9.594, 5.92], [8.754, 8.41, 8.485], [9.55, 6.113, 13.869], [3.848, 7.96, 10.999], [3.158, 2.703, 9.683], [2.573, 0.771, 5.889], [4.541, 2.48, 7.024], [5.128, 10.182, 6.054], [2.34, 8.395, 11.399], [8.153, 2.32, 14.808], [8.803, 9.101, 11.51], [2.91, 2.672, 16.626], [6.822, 5.056, 9.987], [6.048, 7.43, 15.5], [5.315, 2.832, 11.728], [2.648, 4.234, 9.785], [1.752, 5.328, 12.172], [2.347, 10.496, 7.325], [8.198, 2.412, 13.169], [4.578, 6.407, 7.804], [9.365, 3.619, 10.044], [0.269, 3.869, 10.772], [5.881, 3.998, 10.761], [8.7, 2.246, 10.546], [7.896, 7.128, 7.972], [5.435, 1.147, 6.736], [3.135, 2.264, 6.228], [9.962, 4.317, 7.016], [8.536, 0.111, 11.939], [4.354, 2.448, 8.63], [2.32, 7.533, 7.714], [6.473, 6.124, 6.045], [8.878, 5.3, 6.292], [1.109, 0.936, 5.208], [4.057, 8.431, 9.464], [0.96, 6.769, 8.189], [9.624, 3.639, 8.462], [4.681, 8.892, 6.939], [5.628, 5.337, 7.196], [1.897, 1.803, 9.219], [3.78, 10.468, 5.13], [8.065, 8.118, 12.496], [6.321, 1.562, 11.579], [1.028, 9.943, 9.599], [5.81, 5.686, 21.587], [7.065, 2.184, 23.169], [6.061, 5.532, 19.471], [6.23, 2.192, 19.546], [8.533, 5.688, 21.774], [5.811, 2.184, 21.587], [5.773, 0.435, 23.544], [10.011, 5.081, 15.614], [5.771, 7.441, 23.543], [1.819, 4.302, 19.275], [9.684, 7.492, 19.841], [8.029, 5.835, 15.905], [0.518, 3.936, 23.535], [9.65, 7.436, 22.062], [3.875, 5.036, 14.89], [2.254, 9.556, 18.631], [5.271, 5.062, 17.628], [7.866, 7.186, 14.226], [9.912, 10.007, 15.753], [7.067, 9.183, 23.169], [8.559, 0.848, 15.289], [3.286, 2.187, 21.783], [5.814, 9.181, 21.585], [9.648, 3.936, 22.061], [0.519, 0.436, 23.536], [7.187, 3.919, 19.434], [8.535, 9.185, 21.775], [2.498, 1.931, 19.105], [1.631, 7.307, 19.522], [4.397, 7.439, 22.073], [10.11, 5.83, 17.533], [8.215, 7.434, 23.592], [2.96, 3.936, 23.595], [4.522, 7.149, 19.921], [5.772, 3.938, 23.544], [4.596, 3.932, 19.931], [8.212, 3.936, 23.587], [1.81, 9.185, 23.169], [9.882, 3.954, 19.968], [0.518, 7.436, 23.536], [1.049, 0.895, 15.674], [5.164, 8.415, 11.888], [3.27, 7.666, 18.502], [7.321, 0.538, 19.521], [0.581, 2.391, 19.415], [0.561, 5.68, 21.579], [1.17, 3.639, 15.026], [1.811, 5.684, 23.167], [7.067, 5.686, 23.168], [1.167, 6.312, 15.239], [4.761, 0.459, 19.976], [4.768, 9.204, 18.255], [9.648, 0.437, 22.063], [3.283, 9.189, 21.783], [2.959, 0.437, 23.598], [3.284, 5.688, 21.781], [0.558, 2.184, 21.581], [8.214, 0.435, 23.59], [4.399, 0.437, 22.074], [10.29, 0.512, 19.857], [6.336, 9.336, 19.485], [0.449, 9.127, 19.422], [3.612, 0.55, 18.267], [4.4, 3.939, 22.072], [6.259, 6.161, 13.248], [3.468, 3.915, 18.222], [5.062, 2.107, 17.868], [0.56, 9.181, 21.581], [8.531, 2.185, 21.775], [1.812, 2.186, 23.167], [2.958, 7.436, 23.596], [0.375, 5.679, 19.404], [3.185, 1.682, 14.067], [4.113, 6.378, 11.368], [3.71, 8.011, 16.488], [2.831, 5.873, 17.453], [0.863, 7.238, 13.189], [7.032, 7.302, 19.176], [2.979, 6.564, 15.488], [7.027, 9.292, 17.435], [2.421, 10.21, 14.241], [3.841, 10.501, 16.293], [10.09, 9.161, 17.592], [0.369, 2.661, 17.432], [2.807, 3.644, 13.405], [8.656, 8.459, 15.475], [8.538, 7.505, 17.555], [2.923, 7.774, 14.032], [5.904, 10.279, 14.927], [0.532, 9.116, 14.396], [5.53, 9.094, 16.254], [4.859, 1.722, 15.377], [6.039, 4.988, 15.535], [5.044, 3.347, 13.213]]}, "run_times": ["melt and quench of 2 cells with the learned potential PET-MAD, 64 runs (166 atoms): 2,129 to 5,341 s each on 4 vCPUs (AMD EPYC, Intel Xeon).", "r²SCAN relaxation, 128 runs (166 atoms): 112 to 781 s each on 16 vCPUs (AMD EPYC, Intel Xeon).", "HSE06 single point, 4 runs (166 atoms): 390 to 720 s each on 16 vCPUs (AMD EPYC, Intel Xeon)."]}